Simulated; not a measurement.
{"formula": "VAuGa", "space_group": "P4/nmm", "property": "surface energy and work function", "of": {"face": "(1 0 0)", "termination": "half a plane of VAuGa, with VAuGa at 1.60 Å beneath it as cut"}, "method": {"name": "r²SCAN on a slab", "program": "dft", "known_error": "In our r²SCAN tests on four faces of Fe and Ni, work functions were 0.25 to 1.0 eV too low, and Fe's mean surface energy matched measurement; other magnets' are untested."}, "notes": ["The slab was started in the crystal's magnetic order, and no other was tried at the face.", "The surface stress is rough: in our test on one face of a metal, it went from 0.8 to 1.9 N/m with the mesh and the thickness.", "The moments are sizes, for each element's outermost atoms, however deep those lie. Each is within a sphere whose radius is about 0.4 of its atom's shortest bond, so a change in that bond at the face changes the value by that alone.", "The cut leaves half of one plane on each side, and a face that ends in a whole plane can have very different values.", "The cut breaks 17.3 Au–Au (3.04 to 3.21 Å), 17.3 V–V (2.57 to 3.21 Å), 13.8 Au–Ga (2.69 Å) and 13.8 V–Ga (2.70 Å) bonds per nm², for the two new faces together.", "The slab is bare and stoichiometric. A learned potential (PET-OMat) chose its cut and starting positions, from which r²SCAN relaxed it. A reconstruction may have been missed, and no other thickness was tried.", "The values leave out spin–orbit coupling."], "caution": "The crystal's structure or ground state is in some doubt; see the notes after the results.", "values": {"surface_energy_J_per_m2": 1.48, "work_function_eV": 4.05, "tensile_surface_stress_averaged_over_directions_N_per_m": 1.1, "outer_atoms_move_out_from_slab_middle_A": {"V": -0.07, "Au": -0.58, "Ga": -0.18}, "moment_within_spheres_of_topmost_atoms_μB": {"V": 2.31}, "their_moment_within_spheres_in_the_crystal_μB": {"V": 1.36}}, "structure": {"origin_choice": 2, "cell": {"a": 3.209, "c": 9.017}, "sites": [["V", "2c", 0.25, 0.25, 0.0664], ["Au", "2c", 0.25, 0.25, 0.3876], ["Ga", "2c", 0.25, 0.25, 0.7721]], "relaxed_in": "r²SCAN", "starting_structure": "a calculated one from the Alexandria database", "slab": {"atoms": 48, "thickness_A": 12.8, "surface_cell": {"a": 6.42, "b": 9.02, "gamma": 90.0}}}, "ground_state": {"method": "r²SCAN", "program": "dft", "energy_above_hull_meV_per_atom": 40, "magnetic_order": "antiferromagnetic"}, "notes_on_the_results": {"notes": ["Another cut of this face gives 1.58 J/m².", "The remaining notes are on the crystal's structure and ground state.", "Only some starts reach its moments, and DFT often gives such a metal moments that the real one lacks, so this one's may not be real.", "Against the structure on which the magnetic orders were first compared, the lowest one's relaxation strains the crystal by up to 1.2%."]}, "run_times": {"this_property": ["The learned potential PET-OMat, first guess at the structure, which DFT may not use (6 atoms): 8 s on 4 vCPUs (AMD EPYC).", "The learned potential PET-OMat, screening and relaxations of candidate slabs, 3 runs (at most 96 atoms): from 32 s (1 face) to 2.1 min (14 faces) on 16 vCPUs, summing to 3.5 min.", "r²SCAN relaxation in a fixed cell, 5 runs (spin-polarised, cell with vacuum): from 16 s (12 atoms, 144 k-points, 5 steps) to 4.5 min (48 atoms, 24 k-points, 5 steps) on 16 vCPUs (Intel Xeon), summing to 13 min.", "r²SCAN single point, 9 runs (spin-polarised): from 25 s (6 atoms, 2,244 k-points) to 3.8 min (48 atoms, 54 k-points, cell with vacuum) on 16 vCPUs, summing to 13 min.", "Together these used 8.0 vCPU-hours.", "These runs were for 5 cuts of its faces together."]}}